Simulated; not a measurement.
{"series": "Zr(CH3O)(MeCp)2* → Zr(CH3O)(MeCp)* + (MeCp)* (MeCp is methylcyclopentadienyl, C6H7), on the clean faces of conductors", "what_changes": "the face", "about": "These values are gathered from the members' own records, and the series may have further members that aren't given here. A pair of members is compared in the methods that have both. The methods disagree on it if two put it in opposite orders, each by more than any stated margin, and it's otherwise too close to tell if one is within that margin. Signs are counted likewise. A percentage is null where the mean size is within the margin. Agreement between methods doesn't show that they're right.", "quantities": [{"quantity": "the reaction's energy, in eV", "methods_and_checks": ["Plane-wave PAW DFT. rev-vdW-DF2 made the structures and vibrations, from starts that learned potentials proposed, and r²SCAN+rVV10, optB88-vdW and RPBE are single points on those structures. optB88-vdW is close kin to rev-vdW-DF2, so their agreement shows little, and RPBE has no dispersion, so it binds large fragments too weakly. A star marks what is adsorbed. Each fragment is alone in its cell on a clean face, where a film that grows is crowded and rough. Energies are electronic, with no zero-point energy unless they say so. Against 9 binding energies of H, O and small molecules on Ru, Rh and Ir, derived from measurements, the mean absolute error was 0.33 eV (29% of the mean size) in rev-vdW-DF2, 0.49 (43%) in r²SCAN+rVV10, 0.33 (29%) in optB88-vdW and 0.29 (25%) in RPBE. In rev-vdW-DF2, all of them were too strong. RPBE's error is mostly that of NH₃ and two alkanes, which it binds too weakly or not at all. In rev-vdW-DF2, 7 differences between them of over 0.2 eV (0.61 on average) were 25% off, and 100% had the right sign. So rev-vdW-DF2 missed our pass mark (0.2 eV and 25%, with differences under 50% off and 85% right in sign). Trends between faces are barely tested. No measured case had a halogen, a precursor or a large ligand, or was on Mo or a compound. In all 26 whole reactions that were checked against tabulated enthalpies (of metal halides, carbonyls and RuO₄), all four methods put the way from the gaseous precursor to the film too far uphill, by a mean 1.6 to 1.9 eV a molecule (47% to 57% of the mean size). Their spread doesn't show this error, and how it's shared among the steps is unknown."], "members": [{"member": "D0₂₃-ZrAl₃(110)", "rev-vdW-DF2": -0.26, "r²SCAN+rVV10": -0.3, "optB88-vdW": -0.16, "RPBE": -0.29}, {"member": "ZrSi₂(021)", "rev-vdW-DF2": -0.62, "r²SCAN+rVV10": -0.62, "optB88-vdW": -0.52, "RPBE": -0.44}], "agreement": {"margin": 0.05, "all methods but RPBE": {"on_each_member's_sign": {"agree": 2, "disagree": 0}, "on_each_pair's_order": {"agree": 1, "disagree": 0}}, "all methods": {"on_each_member's_sign": {"agree": 2, "disagree": 0}, "on_each_pair's_order": {"agree": 1, "disagree": 0}}, "r²SCAN+rVV10 against rev-vdW-DF2": {"on_each_member's_sign": {"agree": 2, "disagree": 0}, "on_each_pair's_order": {"agree": 1, "disagree": 0}, "mean_difference": -0.02, "mean_absolute_difference_as_percent_of_the_mean_size": 4.5, "mean_absolute_difference_in_changes_between_members_as_percent_of_their_mean_size": 11.1}, "optB88-vdW against rev-vdW-DF2": {"on_each_member's_sign": {"agree": 2, "disagree": 0}, "on_each_pair's_order": {"agree": 1, "disagree": 0}, "mean_difference": 0.1, "mean_absolute_difference_as_percent_of_the_mean_size": 22.7, "mean_absolute_difference_in_changes_between_members_as_percent_of_their_mean_size": 0.0}, "RPBE against rev-vdW-DF2": {"on_each_member's_sign": {"agree": 2, "disagree": 0}, "on_each_pair's_order": {"agree": 1, "disagree": 0}, "mean_difference": 0.075, "mean_absolute_difference_as_percent_of_the_mean_size": 23.9, "mean_absolute_difference_in_changes_between_members_as_percent_of_their_mean_size": 58.3}}}, {"quantity": "the barrier, as the rise from the reactants to the highest of them, the top and the products, in eV", "methods_and_checks": ["Plane-wave PAW DFT. rev-vdW-DF2 made the structures and vibrations, from starts that learned potentials proposed, and r²SCAN+rVV10, optB88-vdW and RPBE are single points on those structures. optB88-vdW is close kin to rev-vdW-DF2, so their agreement shows little, and RPBE has no dispersion, so it binds large fragments too weakly. A star marks what is adsorbed. Each fragment is alone in its cell on a clean face, where a film that grows is crowded and rough. Energies are electronic, with no zero-point energy unless they say so. Against 15 barriers of small molecules on Ru, Rh, Ir and NiAl, derived from measurements (three are those of functionals that match molecular beams, one of them RPBE), the mean absolute error was 0.41 eV (46% of the mean size) in rev-vdW-DF2, 0.50 (55%) in r²SCAN+rVV10, 0.35 (39%) in optB88-vdW and 0.16 (18%) in RPBE. On average rev-vdW-DF2 put the 7 from the gas 0.56 eV (77%) too low, the 5 splittings on the surface 0.29 eV (31%) too low and the 3 recombinations 0.28 eV (22%) too high. In rev-vdW-DF2, 29 differences between them of over 0.2 eV (0.87 on average) were 58% off, and 86% had the right sign. So rev-vdW-DF2 missed our pass mark (0.2 eV and 25%, with differences under 50% off and 85% right in sign). RPBE met it. Trends between faces are barely tested. No measured case had a halogen, a precursor or a large ligand, or was on Mo or a silicide. In all 26 whole reactions that were checked against tabulated enthalpies (of metal halides, carbonyls and RuO₄), all four methods put the way from the gaseous precursor to the film too far uphill, by a mean 1.6 to 1.9 eV a molecule (47% to 57% of the mean size). Their spread doesn't show this error, and how it's shared among the steps is unknown."], "members": [{"member": "D0₂₃-ZrAl₃(110)", "note": "In DFT a rough band between a minimum of the reactants and one of the products showed no saddle above both, so the top is the highest minimum on it. ", "rev-vdW-DF2": 0.59, "r²SCAN+rVV10": 0.57, "optB88-vdW": 0.71, "RPBE": 0.88}, {"member": "ZrSi₂(021)", "rev-vdW-DF2": 1.13, "r²SCAN+rVV10": 1.19, "optB88-vdW": 1.13, "RPBE": 1.3}], "agreement": {"margin": 0.05, "all methods but RPBE": {"on_each_member's_sign": {"agree": 2, "disagree": 0}, "on_each_pair's_order": {"agree": 1, "disagree": 0}}, "all methods": {"on_each_member's_sign": {"agree": 2, "disagree": 0}, "on_each_pair's_order": {"agree": 1, "disagree": 0}}, "r²SCAN+rVV10 against rev-vdW-DF2": {"on_each_member's_sign": {"agree": 2, "disagree": 0}, "on_each_pair's_order": {"agree": 1, "disagree": 0}, "mean_difference": 0.02, "mean_absolute_difference_as_percent_of_the_mean_size": 4.7, "mean_absolute_difference_in_changes_between_members_as_percent_of_their_mean_size": 14.8}, "optB88-vdW against rev-vdW-DF2": {"on_each_member's_sign": {"agree": 2, "disagree": 0}, "on_each_pair's_order": {"agree": 1, "disagree": 0}, "mean_difference": 0.06, "mean_absolute_difference_as_percent_of_the_mean_size": 7.0, "mean_absolute_difference_in_changes_between_members_as_percent_of_their_mean_size": 22.2}, "RPBE against rev-vdW-DF2": {"on_each_member's_sign": {"agree": 2, "disagree": 0}, "on_each_pair's_order": {"agree": 1, "disagree": 0}, "mean_difference": 0.23, "mean_absolute_difference_as_percent_of_the_mean_size": 26.7, "mean_absolute_difference_in_changes_between_members_as_percent_of_their_mean_size": 22.2}}}]}